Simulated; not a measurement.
{"formula": "RbSnSeS2", "space_group": "P-1", "property": "Mössbauer parameters", "of": {"nucleus": "119Sn"}, "method": {"name": "r²SCAN+rVV10", "program": "dft", "known_error": "In our tests its isomer shifts missed 27 measured ones by 0.12 mm/s on average, and its splittings were typically a quarter off, and too large for tin(II)."}, "notes": ["The parameters are for atoms at rest. Velocities are for the γ ray of 23.87 keV. The splitting has the sign of eQVzz, for the excited level's tabulated quadrupole moment Q of −132 mb (Stone, IAEA, INDC(NDS)-0833, 2021).", "The isomer shift is against CaSnO₃ or SnO₂, from the density at the nucleus by a straight line that is fitted to the measured shifts of 27 sites. How well it ranks similar crystals hasn't been tested.", "Spin–orbit coupling is left out, which can move the gradients at and beside Sn. In our tests it moved some heavy elements' by next to nothing, and Bi's in Bi₂Se₃ by over half.", "The remaining notes are on the crystal's structure and ground state.", "The gap in r²SCAN+rVV10 is typically 20 to 30% too narrow, by our tests."], "values": {"sites": {"Sn": {"isomer_shift_mm_per_s": 1.27, "quadrupole_splitting_mm_per_s": 0.53, "Vzz_1e21_V_per_m2": -6.04, "asymmetry": 0.61, "Vzz_axis": "at 46° to its shortest bond (to S)"}}}, "structure": {"cell": {"a": 6.761, "b": 6.54, "c": 7.998, "alpha": 92.98, "beta": 115.88, "gamma": 110.58}, "sites": [["Rb", "2i", 0.2376, 0.1778, 0.3685], ["Sn", "2i", 0.2293, 0.5266, 0.9316], ["Se", "2i", 0.1917, 0.6431, 0.6152], ["S", "2i", 0.234, 0.6839, 0.2156], ["S", "2i", 0.321, 0.201, 0.9451]], "relaxed_in": "r²SCAN+rVV10", "starting_structure": "a calculated one from the Open Quantum Materials Database"}, "ground_state": {"method": "r²SCAN+rVV10", "program": "dft", "energy_above_hull_meV_per_atom": 5, "magnetic_order": "none"}, "notes_on_the_results": {"notes": ["By Löwdin's projections, Sn's valence shell holds 1.18 s and 2.00 p electrons, of which the p orbital along the axis of Vzz holds 0.67 electrons, and the two across it 0.67 each on average. These counts move charge from anions to cations, so they compare only between sites with like neighbours, and to about 0.03 electron. In our tests an imbalance of under 0.2 electron followed the gradient poorly. In a few test crystals an s electron was worth about +3.6 mm/s of shift, and a p electron −0.4."]}, "run_times": {"this_property": ["r²SCAN+rVV10 single point with electric field gradients (10 atoms, 144 k-points): 10 s on 16 vCPUs (AMD EPYC).", "r²SCAN+rVV10 single point (10 atoms, 144 k-points): 14 s on 16 vCPUs (AMD EPYC).", "Together these used 6.4 vCPU-minutes."]}}